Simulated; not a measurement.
{"molecule": "TiCp2Me2", "what": "The cross section and rate for the ionisation of bis(cyclopentadienyl)dimethyltitanium by electrons, with its polarisability, in the gas", "formula": "C12H16Ti", "ligands": {"Cp": "cyclopentadienyl", "Me": "methyl"}, "about": "Each species is calculated as one molecule in vacuum, in its lowest form found. Molecules are chosen to fill series, and some have never been made.", "series": ["The ions of MCp2Me2, in the gas", "The ions of TiCpₙMe2, in the gas", "The ions of TiCp₄₋ₙMeₙ, in the gas", "The ions of TiCp2Meₙ, in the gas"], "method": {"structure": "The lowest form found of the neutral, a singlet, from starts that the learned potential OrbMol-v2 proposed. It was relaxed in ωB97X-D3(BJ), in PySCF.", "cross_section": "The binary-encounter-Bethe (BEB) model of Kim and Rudd (Phys. Rev. A 50, 3954), a formula with no fitted constant, on the binding and kinetic energies of Hartree–Fock orbitals from PySCF 2.15.1. Those are in def2-TZVP. The level with the largest share (100%) of the orbital that ωB97X-D3(BJ)'s ion lacks is moved to ωB97M-V's vertical ionisation energy, as is any that lies above that, and the others keep Hartree–Fock's energies, which are often too deep. The rates depend strongly on those levels, so they're rougher than the peak. It's the total over all the ions that a collision gives, but leaves out excitation followed by autoionisation. Orbitals of like energies are listed together. Atoms beyond Ne have that basis uncontracted, and SBKJC core potentials, after Huo and Kim (Chem. Phys. Lett. 319, 576). Ionisation from those cores is left out.", "on_G₀W₀'s_levels": "The same sum, on ωB97X-D3(BJ)'s orbitals in that basis, with their binding energies from PySCF's G₀W₀ (density-fitted, by analytic continuation), and with no level moved. Each estimates a band of the photoelectron spectrum, without spin–orbit coupling, though beyond about 20 eV a real band often breaks up into satellites. Levels that DFT puts deeper than 40 eV only keep DFT's energies, and are marked so. A level's make-up is Löwdin's, in the free atoms' orbitals.", "dipole_and_polarisability": "ωB97M-V without its VV10 term, in PySCF, with all electrons in x2c-TZVPPall and diffuse functions. The polarisability is the electronic part alone, from the dipole in small static fields."}, "checks_against_measurements": ["On 1 measured peak cross section of a transition metal's compound, BEB on Hartree–Fock's levels is off by 0.30 Å² (2.0%), but that is too few to judge. BEB on G₀W₀'s levels is off by 9.7%.", "The rates, and the cross sections away from the peak, aren't checked.", "On 23 measured first photoelectron bands of transition metals' compounds (mostly closed shells), G₀W₀ is off by a mean of 0.25 eV (2.6%) and at most 0.7 eV, which passes the limit of 5% that was set beforehand. Their deeper levels aren't checked.", "On 16 measured polarisabilities (of hydrides, halides, three metallocenes and OsO4), ωB97M-V is off by a mean of 0.31 Å³ (3.6%), which passes the limit of 6% that was set beforehand, as do its trends. It had no case like this one, so this counts as unchecked."], "vertical_ionisation_energy_eV": {"ωB97M-V": 8.33, "PBE0-D3(BJ)": 8.07, "r²SCAN-D4": 7.94, "B2GP-PLYP-D3(BJ)": 8.24}, "Hartree–Fock_orbitals_[binding_eV,kinetic_eV,electrons]": [[8.5, 35.1, 2, "moved to the ionisation energy"], [9.2, 33.8, 4], [9.6, 37.7, 2], [10.0, 29.4, 2], [10.0, 43.5, 2], [13.6, 27.8, 6], [14.1, 27.1, 2], [14.6, 28.9, 2], [14.6, 35.4, 8], [15.3, 33.2, 8], [15.5, 25.0, 2], [19.5, 26.2, 4], [20.3, 35.7, 8], [24.0, 33.0, 4], [26.4, 41.2, 8], [32.2, 38.6, 4], [51.0, 66.2, 6], [81.3, 37.5, 2], [305.5, 435.9, 24]], "BEB_cross_section_Å²": {"10 eV": 0.602, "12 eV": 2.38, "15 eV": 5.19, "20 eV": 11.7, "30 eV": 21.3, "50 eV": 29.3, "70 eV": 31.0, "100 eV": 30.2, "200 eV": 23.9, "500 eV": 14.0, "1000 eV": 8.5}, "its_peak": {"eV": 74, "Å²": 31.0}, "BEB_rate_coefficient_for_Maxwellian_electrons_m³_per_s": {"kT = 2 eV": {"value": 1.1e-15, "with_the_methods'_highest_and_lowest_ionisation_energies": [1.1e-15, 1.2e-15]}, "kT = 3 eV": {"value": 7.8e-15, "with_the_methods'_highest_and_lowest_ionisation_energies": [7.8e-15, 8.2e-15]}, "kT = 5 eV": {"value": 4.5e-14, "with_the_methods'_highest_and_lowest_ionisation_energies": [4.5e-14, 4.6e-14]}, "kT = 10 eV": {"value": 2.2e-13, "with_the_methods'_highest_and_lowest_ionisation_energies": [2.2e-13, 2.2e-13]}}, "on_G₀W₀'s_levels": {"G₀W₀_levels_[binding_eV,kinetic_eV,electrons,make-up]": [[8.3, 38.8, 2, "82% C 2p"], [8.8, 40.4, 8, "74% C 2p"], [9.4, 33.5, 2, "88% C 2p"], [12.5, 28.9, 6, "63% C 2p, 32% H 1s"], [13.0, 29.6, 2, "62% C 2p, 33% H 1s"], [13.2, 35.4, 8, "76% C 2p, 21% H 1s"], [13.4, 32.6, 2, "73% C 2p, 23% H 1s"], [13.7, 29.7, 2, "77% C 2p"], [13.8, 25.7, 2, "87% C 2p"], [13.8, 34.9, 6, "70% C 2p, 26% H 1s"], [17.6, 26.9, 4, "56% C 2p, 30% H 1s"], [18.0, 36.4, 8, "49% C 2p, 24% C 2s"], [20.7, 33.9, 4, "50% C 2s, 40% H 1s"], [22.6, 42.0, 8, "54% C 2s, 30% C 2p"], [27.0, 39.4, 4, "63% C 2s, 24% C 2p"], [43.7, 65.1, 6, "98% Ti 3p", "DFT's"], [69.0, 37.0, 2, "95% Ti 3s", "DFT's"], [279.5, 435.4, 24, "99% C 1s", "DFT's"]], "BEB_cross_section_Å²": {"10 eV": 1.13, "12 eV": 3.05, "15 eV": 7.19, "20 eV": 14.9, "30 eV": 25.9, "50 eV": 34.3, "70 eV": 35.9, "100 eV": 34.6, "200 eV": 27.1, "500 eV": 15.8, "1000 eV": 9.54}, "its_peak": {"eV": 70, "Å²": 35.9}, "BEB_rate_coefficient_for_Maxwellian_electrons_m³_per_s": {"kT = 2 eV": 1.6e-15, "kT = 3 eV": 1e-14, "kT = 5 eV": 5.8e-14, "kT = 10 eV": 2.7e-13}, "agreement": "Its first level, at 8.30 eV, is within 1% of ωB97M-V's vertical ionisation energy. Its peak is 16% above that on Hartree–Fock's levels, and its rate at kT = 3 eV is 33% above theirs."}, "in_ωB97M-V": {"dipole_moment_D": 1.82, "mean_polarisability_Å³": 24.5}, "atoms_in_ωB97X-D3(BJ)_Å": "Ti 0.000 0.000 0.000; C 2.172 -1.002 0.062; C 1.331 -1.830 -0.713; C 0.312 -2.337 0.137; C 0.541 -1.833 1.439; C 1.680 -1.001 1.390; H 3.030 -0.439 -0.302; H 1.444 -2.043 -1.774; H -0.490 -3.014 -0.152; H -0.070 -2.031 2.317; H 2.084 -0.426 2.221; C -2.227 0.146 -0.864; C -1.494 -0.733 -1.691; C -0.460 0.013 -2.317; C -0.572 1.356 -1.886; C -1.653 1.435 -0.982; H -3.066 -0.124 -0.225; H -1.688 -1.796 -1.827; H 0.275 -0.370 -3.023; H 0.078 2.178 -2.179; H -1.964 2.325 -0.438; C -1.072 0.454 1.795; H -0.378 0.493 2.650; H -1.567 1.433 1.710; H -1.848 -0.297 2.024; C 1.213 1.743 0.263; H 0.580 2.644 0.291; H 1.768 1.685 1.212; H 1.948 1.871 -0.550", "run_times": ["ωB97X-D3(BJ) relaxations of a neutral species, with its vibrations, and its single points in four functionals and with spin–orbit coupling, and its ions at that structure, its Hartree–Fock orbitals and its dipole in small fields, in PySCF (29 atoms): 6,716 s on 16 vCPUs (Intel Xeon).", "ωB97X-D3(BJ) single points of a neutral and its cation, with the neutral's Hartree–Fock orbitals and G0W0 levels, in PySCF (29 atoms): 594 s on 16 vCPUs (Intel Xeon)."]}